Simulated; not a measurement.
{"material": "TiCr₂ on AlSb(001)", "family": "metallic compounds on III–V and II–VI semiconductors", "design": {"semiconductor": "AlSb", "face": "(001)", "contact": "TiCr2"}, "name": "TiCr₂ on AlSb(001)", "semiconductor": "AlSb", "semiconductor_face": "(001)", "contact": "TiCr2", "contact_structure": "relaxed from COD 1525361", "contact_space_group": "P6_3/mmc", "spin": "none, so any magnetic order is left out", "terminating_element": null, "segregated_element": null, "method": "Periodic cells of alternating semiconductor and contact, each with two interfaces and its own orientation of the contact, which takes the strain. The learned potential PET-MAD chose each cell's endings and arrangement. Our DFT code then relaxed all but the semiconductor's middle in r²SCAN (PAW, 480 eV). A barrier joins r²SCAN's Fermi level to the bulk's HSE06 band edges through the electrostatic potential in that middle, with spin–orbit coupling in the valence edge. It and the interface energy are means of the cell's two interfaces. The interface energy is against the bulk semiconductor and the strained contact, whose strain energy is the learned potential's, at the chemical potentials given, which are in the middle of any range that is left free, and against the pure element for any added atoms. That with no reservoir has each cell at the potentials that favour it least, of those that the two crystals allow. A relaxation has settled once its forces are under 0.12 eV/Å and the next step promises under 0.03 eV, or once they are under 0.35 eV/Å and two steps have gained under 0.03 eV.", "check_against_measurements": {"summary": "This method failed its comparison with measurements on such contacts. Against 47 published barriers of cleanly laid contacts on III–V crystals, nearly all pure metals and two on an antimony-covered face, it was 0.30 eV off (root mean square), and 0.19 eV too low on average. The difference between two contacts on one crystal was 0.22 eV off, which is worse than the 0.17 eV of predicting none, though the difference between two semiconductors under one metal did beat that. These compounds, the ordered alloys and interface energies are unchecked. So these values are this method's, and aren't known to be a real contact's.", "properties": {}}, "notes": ["with one cell, the barrier is that of the arrangement found, and another search could give a different one", "every interface is clean and at 0 K; the search lets the outer 3 to 4 Å of each crystal mix, which for a reactive metal can take up most or all of the contact, as that may be only 11 Å thick", "the search is short and can miss the lowest arrangement, and the barriers have no image lowering or band bending", "the k-mesh is shifted to leave out the zone's centre, so states at a band's very edge aren't sampled; a negative barrier means that the Fermi level lies in the band, and its size is rough", "VASP supplied the band edges' small steps from the k-mesh to the true extrema, and the spin–orbit shift"], "caution": "Some of these results are doubtful; see the notes after them.", "electron_barrier_eV": 1.07, "hole_barrier_eV": 0.51, "hse06_band_gap_eV": 1.57, "interface_energy_J_per_m2": 0.57, "interface_energy_with_no_reservoir_J_per_m2": 0.83, "values_are": "means over the cells", "cells_without_a_result": 0, "barrier_standard_error_eV": 0.26, "barrier_standard_error_is": "from the difference between a cell's two interfaces", "chemical_potentials_against_the_elements_eV": {"Al": -0.27, "Sb": -0.27, "Ti": -0.12, "Cr": -0.06}, "cells": [{"contact_face": "(10-10)", "contact_strains_percent": [7.0, -5.6], "area_angstrom2": 76.4, "formula": "Al28Cr49Sb34Ti32", "electron_barrier_eV": 1.07, "hole_barrier_eV": 0.51, "interface_energy_J_per_m2": 0.57, "rough_electron_barriers_at_the_semiconductors_upper_and_lower_faces_from_the_field_in_its_middle_eV": [1.32, 0.81], "depth_of_the_deepest_atom_whose_bonding_differs_from_the_bulks_angstrom": 4.6, "k_mesh": [4, 4, 1], "largest_force_eV_per_angstrom": 0.099, "relaxation_settled": true, "thickest_mixed_layer_angstrom": 1.3, "contact_atoms": 81, "contact_atoms_over_3.6_angstrom_from_the_semiconductors": 53, "structure_from_the_learned_potential": {"lattice_angstrom": [[-8.74, 0.0, 0.0], [-4.37, -8.74, 0.0], [2.302, -2.096, 37.837]], "species": ["Cr", "Cr", "Cr", "Cr", "Cr", "Cr", "Cr", "Cr", "Ti", "Ti", "Ti", "Ti", "Cr", "Cr", "Ti", "Sb", "Ti", "Ti", "Sb", "Sb", "Sb", "Sb", "Ti", "Al", "Al", "Al", "Al", "Sb", "Sb", "Sb", "Sb", "Al", "Al", "Al", "Al", "Sb", "Sb", "Sb", "Sb", "Al", "Al", "Al", "Al", "Sb", "Sb", "Sb", "Sb", "Al", "Al", "Al", "Al", "Sb", "Sb", "Sb", "Sb", "Al", "Al", "Al", "Al", "Sb", "Sb", "Sb", "Sb", "Al", "Al", "Al", "Al", "Sb", "Sb", "Sb", "Sb", "Al", "Al", "Al", "Al", "Sb", "Sb", "Sb", "Sb", "Sb", "Ti", "Ti", "Ti", "Ti", "Cr", "Cr", "Cr", "Ti", "Ti", "Ti", "Ti", "Cr", "Cr", "Cr", "Cr", "Cr", "Cr", "Cr", "Cr", "Cr", "Cr", "Cr", "Cr", "Ti", "Ti", "Ti", "Ti", "Cr", "Cr", "Cr", "Cr", "Ti", "Ti", "Ti", "Ti", "Cr", "Cr", "Cr", "Cr", "Cr", "Cr", "Cr", "Cr", "Cr", "Cr", "Cr", "Cr", "Ti", "Ti", "Ti", "Ti", "Cr", "Cr", "Cr", "Cr", "Ti", "Ti", "Ti", "Ti", "Cr", "Cr", "Cr", "Cr"], "cartesian_positions_angstrom": [[-10.141, -6.888, -13.837], [-0.322, -0.319, -13.785], [-3.59, -2.519, -13.776], [-6.905, -4.689, -13.77], [-3.64, -6.811, -13.166], [-4.752, -4.729, -13.085], [-6.815, -0.376, -13.077], [-5.741, -2.488, -13.066], [-10.927, -4.508, -12.615], [-8.349, -2.713, -12.585], [-4.207, -0.134, -12.436], [-6.272, -7.088, -12.397], [-1.92, -1.494, -12.337], [-8.544, -5.7, -12.286], [-12.945, -8.701, -11.168], [-10.528, -7.198, -11.167], [-3.863, -2.889, -10.979], [-6.75, -4.371, -10.951], [-4.409, -5.789, -10.682], [-6.394, -1.618, -10.592], [-9.606, -3.781, -10.344], [-2.388, -0.242, -10.056], [-8.222, -6.588, -9.914], [-4.786, -0.191, -8.728], [-8.681, 0.033, -8.486], [-5.246, -4.397, -8.396], [-7.968, -4.302, -8.238], [-4.403, -6.523, -6.93], [-8.722, -6.631, -7.018], [-8.717, -2.132, -6.897], [-4.373, -2.222, -7.019], [-6.555, -2.185, -5.408], [-2.185, -2.185, -5.408], [-6.555, -6.555, -5.408], [-10.925, -6.555, -5.408], [-10.925, -8.74, -3.863], [-6.555, -8.74, -3.863], [-6.555, -4.37, -3.863], [-2.185, -4.37, -3.863], [-4.37, -4.37, -2.318], [-8.74, -4.37, -2.318], [0.0, 0.0, -2.318], [-4.37, 0.0, -2.318], [-4.37, -2.185, -0.772], [-8.74, -2.185, -0.772], [-4.37, -6.555, -0.772], [-8.74, -6.555, -0.772], [-10.925, -6.555, 0.772], [-6.555, -6.555, 0.772], [-6.555, -2.185, 0.772], [-2.185, -2.185, 0.772], [-2.185, -4.37, 2.318], [-6.555, -4.37, 2.318], [-10.925, -8.74, 2.318], [-6.555, -8.74, 2.318], [-4.37, 0.0, 3.863], [0.0, 0.0, 3.863], [-4.37, -4.37, 3.863], [-8.74, -4.37, 3.863], [-8.74, -6.555, 5.408], [-4.37, -6.555, 5.408], [-4.37, -2.185, 5.408], [-8.74, -2.185, 5.408], [-2.174, -2.285, 6.917], [-6.563, -2.183, 6.985], [-10.918, -6.498, 6.984], [-6.566, -6.548, 6.952], [-2.084, -0.062, 8.386], [-2.37, -4.339, 8.539], [-6.722, 0.008, 8.518], [-6.561, -4.382, 8.551], [-4.343, -0.195, 9.724], [-8.861, -4.087, 10.023], [-4.536, -8.151, 10.208], [-5.859, -4.789, 11.114], [-8.577, -6.607, 11.121], [-4.657, -2.167, 11.68], [-3.201, -4.746, 11.738], [-10.881, -8.06, 12.184], [-0.812, -1.328, 12.418], [-4.897, -6.988, 12.773], [-7.512, -8.629, 12.871], [-9.471, -4.36, 12.878], [-7.178, -2.72, 12.882], [-7.148, -5.715, 13.033], [-5.187, -1.239, 14.114], [-11.616, -5.782, 14.159], [-2.821, -2.661, 14.153], [-5.222, -4.352, 14.21], [-9.309, -7.016, 14.334], [-7.549, -0.021, 14.497], [-1.353, -0.28, 14.902], [-8.961, -2.382, 14.902], [-6.73, -6.785, 14.909], [-7.814, -4.62, 14.935], [-10.075, -4.609, 15.571], [-3.516, -0.261, 15.576], [-6.746, -2.402, 15.587], [-4.545, -6.773, 15.607], [-4.573, -2.441, 16.292], [-11.127, -6.812, 16.372], [-3.492, -4.568, 16.31], [-5.679, -0.207, 16.37], [-2.014, -2.183, 16.976], [-8.549, -6.531, 17.039], [-8.291, -0.503, 17.071], [-6.054, -4.849, 17.002], [-8.408, -3.522, 17.026], [-6.231, -7.875, 17.039], [-4.035, -3.506, 18.39], [-10.601, -7.884, 18.415], [-10.45, -4.857, 18.407], [-3.886, -0.498, 18.407], [-4.191, -6.526, 18.421], [-6.368, -2.168, 18.413], [-8.958, -2.453, 19.096], [-6.764, -6.81, 19.101], [-7.863, -4.579, 19.097], [-1.322, -0.217, 19.104], [-8.956, -6.789, 19.817], [-2.402, -2.423, 19.814], [-5.673, -4.598, 19.814], [-7.877, -0.243, 19.832], [-3.485, -4.622, 20.537], [-5.682, -0.259, 20.528], [-11.153, -6.769, 20.536], [-4.585, -2.395, 20.538], [-9.652, -4.35, 21.221], [-7.462, -8.729, 21.217], [-7.17, -2.675, 21.233], [-4.984, -7.047, 21.225], [-7.316, -5.696, 21.234], [-0.765, -1.341, 21.248], [-2.949, -5.694, 22.586], [-5.138, -1.32, 22.584], [-9.376, -7.06, 22.587], [-2.789, -2.676, 22.654], [-11.856, -8.723, 22.642], [-5.258, -4.34, 22.602], [-7.859, -4.636, 23.281], [-1.3, -0.27, 23.324], [-6.765, -6.774, 23.283], [-8.953, -2.4, 23.325]]}, "structure_relaxed_in_r2scan": {"lattice_angstrom": [[-8.74, 0.0, 0.0], [-4.37, -8.74, 0.0], [2.287, -2.076, 37.849]], "species": ["Cr", "Cr", "Cr", "Cr", "Cr", "Cr", "Cr", "Cr", "Ti", "Ti", "Ti", "Ti", "Cr", "Cr", "Ti", "Sb", "Ti", "Ti", "Sb", "Sb", "Sb", "Sb", "Ti", "Al", "Al", "Al", "Al", "Sb", "Sb", "Sb", "Sb", "Al", "Al", "Al", "Al", "Sb", "Sb", "Sb", "Sb", "Al", "Al", "Al", "Al", "Sb", "Sb", "Sb", "Sb", "Al", "Al", "Al", "Al", "Sb", "Sb", "Sb", "Sb", "Al", "Al", "Al", "Al", "Sb", "Sb", "Sb", "Sb", "Al", "Al", "Al", "Al", "Sb", "Sb", "Sb", "Sb", "Al", "Al", "Al", "Al", "Sb", "Sb", "Sb", "Sb", "Sb", "Ti", "Ti", "Ti", "Ti", "Cr", "Cr", "Cr", "Ti", "Ti", "Ti", "Ti", "Cr", "Cr", "Cr", "Cr", "Cr", "Cr", "Cr", "Cr", "Cr", "Cr", "Cr", "Cr", "Ti", "Ti", "Ti", "Ti", "Cr", "Cr", "Cr", "Cr", "Ti", "Ti", "Ti", "Ti", "Cr", "Cr", "Cr", "Cr", "Cr", "Cr", "Cr", "Cr", "Cr", "Cr", "Cr", "Cr", "Ti", "Ti", "Ti", "Ti", "Cr", "Cr", "Cr", "Cr", "Ti", "Ti", "Ti", "Ti", "Cr", "Cr", "Cr", "Cr"], "cartesian_positions_angstrom": [[-10.094, -6.899, -13.87], [-0.312, -0.343, -13.787], [-3.575, -2.546, -13.782], [-6.905, -4.708, -13.777], [-3.654, -6.863, -13.17], [-4.739, -4.738, -13.071], [-6.786, -0.406, -13.07], [-5.74, -2.523, -13.054], [-10.93, -4.539, -12.643], [-8.334, -2.742, -12.595], [-4.176, -0.15, -12.454], [-6.251, -7.116, -12.409], [-1.899, -1.541, -12.326], [-8.497, -5.688, -12.297], [-12.918, -8.758, -11.197], [-10.465, -7.208, -11.241], [-3.871, -2.91, -11.015], [-6.753, -4.399, -10.964], [-4.414, -5.825, -10.673], [-6.364, -1.665, -10.562], [-9.625, -3.818, -10.366], [-2.372, -0.251, -10.069], [-8.172, -6.595, -9.893], [-4.77, -0.166, -8.749], [-8.64, 0.08, -8.505], [-5.25, -4.367, -8.455], [-7.979, -4.262, -8.254], [-4.405, -6.487, -6.938], [-8.735, -6.586, -7.012], [-8.718, -2.097, -6.904], [-4.391, -2.2, -7.022], [-6.555, -2.185, -5.408], [-2.185, -2.185, -5.408], [-6.555, -6.555, -5.408], [-10.925, -6.555, -5.408], [-10.925, -8.74, -3.863], [-6.555, -8.74, -3.863], [-6.555, -4.37, -3.863], [-2.185, -4.37, -3.863], [-4.37, -4.37, -2.318], [-8.74, -4.37, -2.318], [0.0, 0.0, -2.318], [-4.37, 0.0, -2.318], [-4.37, -2.185, -0.772], [-8.74, -2.185, -0.772], [-4.37, -6.555, -0.772], [-8.74, -6.555, -0.772], [-10.925, -6.555, 0.772], [-6.555, -6.555, 0.772], [-6.555, -2.185, 0.772], [-2.185, -2.185, 0.772], [-2.185, -4.37, 2.318], [-6.555, -4.37, 2.318], [-10.925, -8.74, 2.318], [-6.555, -8.74, 2.318], [-4.37, 0.0, 3.863], [0.0, 0.0, 3.863], [-4.37, -4.37, 3.863], [-8.74, -4.37, 3.863], [-8.74, -6.555, 5.408], [-4.37, -6.555, 5.408], [-4.37, -2.185, 5.408], [-8.74, -2.185, 5.408], [-2.171, -2.295, 6.906], [-6.567, -2.187, 6.976], [-10.916, -6.486, 6.982], [-6.566, -6.541, 6.954], [-2.064, -0.069, 8.378], [-2.393, -4.334, 8.541], [-6.714, 0.0, 8.516], [-6.578, -4.373, 8.563], [-4.329, -0.221, 9.696], [-8.902, -4.109, 10.036], [-4.512, -8.179, 10.21], [-5.873, -4.763, 11.108], [-8.509, -6.652, 11.049], [-4.696, -2.134, 11.693], [-3.216, -4.684, 11.791], [-10.865, -7.942, 12.219], [-0.825, -1.366, 12.426], [-4.925, -6.961, 12.767], [-7.492, -8.616, 12.898], [-9.456, -4.407, 12.915], [-7.19, -2.718, 12.917], [-7.153, -5.708, 12.998], [-5.193, -1.226, 14.11], [-11.636, -5.806, 14.146], [-2.814, -2.704, 14.168], [-5.224, -4.353, 14.232], [-9.31, -7.028, 14.399], [-7.555, -0.009, 14.5], [-1.342, -0.252, 14.885], [-8.992, -2.423, 14.898], [-6.741, -6.767, 14.919], [-7.817, -4.612, 14.954], [-10.088, -4.631, 15.595], [-3.514, -0.258, 15.573], [-6.74, -2.405, 15.583], [-4.531, -6.76, 15.604], [-4.56, -2.434, 16.314], [-11.114, -6.824, 16.401], [-3.502, -4.567, 16.329], [-5.698, -0.207, 16.375], [-2.015, -2.182, 16.976], [-8.545, -6.529, 17.052], [-8.289, -0.503, 17.074], [-6.054, -4.841, 17.001], [-8.412, -3.518, 17.042], [-6.218, -7.872, 17.022], [-4.04, -3.504, 18.409], [-10.594, -7.886, 18.439], [-10.45, -4.863, 18.425], [-3.882, -0.502, 18.414], [-4.19, -6.521, 18.432], [-6.369, -2.157, 18.42], [-8.962, -2.463, 19.093], [-6.753, -6.815, 19.086], [-7.865, -4.576, 19.09], [-1.327, -0.207, 19.094], [-8.952, -6.788, 19.825], [-2.4, -2.42, 19.823], [-5.666, -4.596, 19.818], [-7.888, -0.246, 19.835], [-3.482, -4.627, 20.56], [-5.679, -0.255, 20.542], [-11.158, -6.765, 20.558], [-4.579, -2.386, 20.558], [-9.65, -4.342, 21.224], [-7.462, -8.723, 21.217], [-7.17, -2.68, 21.225], [-4.983, -7.05, 21.218], [-7.312, -5.687, 21.216], [-0.763, -1.348, 21.238], [-2.95, -5.69, 22.609], [-5.138, -1.312, 22.604], [-9.377, -7.064, 22.59], [-2.786, -2.678, 22.663], [-11.859, -8.713, 22.646], [-5.255, -4.334, 22.615], [-7.844, -4.644, 23.284], [-1.288, -0.264, 23.325], [-6.778, -6.768, 23.276], [-8.952, -2.409, 23.335]]}}], "notes_on_the_results": {"notes": ["in cell 1 the two interfaces together are rich in the semiconductor's anions, as the search could choose among a face's endings and add atoms; a real contact with fewer to draw on could have another barrier", "the search could add or remove atoms at the chemical potentials given, as if from a reservoir, and the interface energy includes what that gained; had the two crystals been their only source, with pure elements left over, the same cells would give 0.83 J/m², or less if those elements reacted in turn"]}, "run_times": ["structure search with the learned potential PET-MAD (143 atoms): 655 s on 16 vCPUs (Intel Xeon).", "r²SCAN relaxation in our DFT code (143 atoms): 170 s on 16 vCPUs (AMD EPYC).", "r²SCAN single point in our DFT code (143 atoms): 1,998 s on 16 vCPUs (Intel Xeon)."]}